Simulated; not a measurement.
{"formula": "K3CaCe2S6", "space_group": "C2/m", "property": "Bader charges", "method": {"name": "r²SCAN+rVV10, with Bader's analysis of the density", "program": "our DFT code", "known_error": "In our tests on over 100 crystals, our DFT code's and VASP's mean charges of an element differed by 0.01 e in the median, and by about 0.3 e at most, in perchlorates, where our DFT code's match a calculation with all the electrons."}, "notes": ["A Bader charge is not an oxidation state: in a salt it's usually smaller, and in an alloy it also counts how the atoms share the space.", "Our own script averages the atoms' charges, and gives any maximum of the density on a bond between two like atoms of a non-metal or metalloid to those atoms.", "Electrons between the atoms, as in an electride, count as an atom's unless the density has a maximum there.", "The remaining notes are on the crystal's structure and ground state.", "r²SCAN leaves the 4f electron of trivalent Ce at the Fermi level, which can make an insulator a metal. A partly filled 4f shell has several states in r²SCAN, and a calculation can end in one that is up to 0.1 eV per atom above the lowest.", "r²SCAN+rVV10 can give a metal moments that are too large, or that the real one lacks, and can choose the wrong order."], "caution": "The crystal's structure or ground state is in some doubt; see the notes after the results.", "structure": {"cell": {"a": 7.174, "b": 12.417, "c": 7.617, "beta": 108.27}, "sites": [["K", "2a", 0, 0, 0], ["K", "4g", 0, 0.3364, 0], ["Ca", "2d", 0, 0.5, 0.5], ["Ce", "4h", 0, 0.1671, 0.5], ["S", "4i", 0.2277, 0, 0.706], ["S", "8j", 0.2395, 0.3292, 0.7067]], "relaxed_in": "r²SCAN+rVV10", "starting_structure": "a calculated one from the Alexandria database"}, "values": {"mean_charges_e": {"K": 0.81, "Ca": 1.53, "Ce": 1.96, "S": -1.31}, "mean_basin_volumes_Å3": {"K": 21.1, "Ca": 13.7, "Ce": 19.3, "S": 34.4}}, "ground_state": {"method": "r²SCAN+rVV10", "program": "our DFT code", "energy_above_hull_meV_per_atom": 0, "magnetic_order": "antiferromagnetic", "kind_of_order_is_decided_in_this_method": false}, "notes_on_the_results": {"notes": ["The remaining notes are on the crystal's structure and ground state.", "The magnetic order is undecided, since the states that were compared may fill their orbitals differently.", "The ground state's Fermi level lies less than 0.1 eV above a gap of about 1.3 eV, with 2 electrons between them for every 24 atoms, and less than 0.1 eV below a gap of about 0.6 eV, with 2 holes between them for every 24 atoms."]}, "run_times": {"this_property": ["Our DFT code, r²SCAN+rVV10 single point with Bader charges (24 atoms, 144 k-points, spin-polarised): 3.4 min on 16 vCPUs (Intel Xeon)."]}}